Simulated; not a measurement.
{"formula": "RbCeIn2Br6", "space_group": "R3", "property": "refractive index and optical absorption", "method": {"name": "r²SCAN+U by independent particles, moved to HSE06's gap, without excitons, local fields, phonons or spin–orbit coupling", "program": "dft", "known_error": "We have no test on magnets, and in our tests on 54 other crystals with direct gaps over 1.2 eV, it missed the refractive index measured below the gap by 3% on average."}, "notes": ["In a magnet one shift for all transitions is crude, and those within an ion's own shell, which colour many such crystals, are missing. r²SCAN+U misplaces the f levels of Ce, so the transitions from or to them are unreliable.", "Spin–orbit coupling, which is left out, splits a partly filled f shell, and may change the gap and this spectrum markedly.", "The onsets share the error of HSE06's gap. We have no test on such magnets, and in our tests on 44 magnetic insulators of 3d metals HSE06 missed the measured gap by 0.7 eV on average.", "Coordinates of k are in the reciprocal axes of the conventional cell.", "The remaining notes are on the crystal's structure and ground state.", "In our tests on UO₂, CeO₂ and CeF₃, the gap in r²SCAN+U was about 1 to 3 eV too narrow (against the measured gaps in Chen and Kaltsoyannis, J. Phys. Chem. C 126, 11426, 2022; Lukens et al., Chemical Science, 2023; and Itoh et al., Journal of Luminescence, 2009).", "r²SCAN+U can choose the wrong magnetic order, or give one to a crystal that really has none."], "caution": "The crystal's structure or ground state is in some doubt; see the notes after the results.", "structure": {"cell": {"a": 8.318, "c": 20.587}, "sites": [["Rb", "3a", 0, 0, 0], ["Ce", "3a", 0, 0, 0.4852], ["In", "3a", 0, 0, 0.2792], ["In", "3a", 0, 0, 0.7903], ["Br", "9b", 0.0122, 0.7371, 0.3917], ["Br", "9b", 0.0091, 0.3937, 0.2234]], "relaxed_in": "r²SCAN+U (U = 1 eV on Ce)", "starting_structure": "a calculated one from the Alexandria database"}, "values": {"refractive_index_at_long_wavelengths": 1.79, "electronic_permittivity": 3.21, "refractive_index_at_589_nm": 1.84, "refractive_index_at_589_nm_by_polarisation": {"across c": 1.84, "along c": 1.82}, "birefringence_at_long_wavelengths": 0.018, "birefringence_at_589_nm": 0.02, "abbe_number": 26, "onset_of_direct_absorption_at_1_per_μm_eV": 4.19, "onset_above_band_gap_eV": 0.37, "onset_of_direct_absorption_at_10_per_μm_eV": 5.5, "direct_absorption_at_589_nm_per_μm": 0, "efficiency_of_an_ideal_solar_cell_0.5_μm_thick_by_direct_absorption_percent": 0.0}, "ground_state": {"method": "r²SCAN+U", "program": "dft", "energy_above_hull_meV_per_atom": 48, "magnetic_order": "ferromagnetic", "kind_of_order_is_decided_in_this_method": false}, "notes_on_the_results": {"notes": ["Every transition is moved up by 1.71 eV, which makes the least direct gap 3.85 eV, as in HSE06. The band gap in HSE06 is 3.82 eV, and without a phonon or the flip of a spin nothing is absorbed between the two.", "The transition across r²SCAN+U's least direct gap, at the zone-boundary point k = (0, 0, 1.5), is forbidden or nearly so: its Kane energy 2|p|²/m is under 0.01 eV. The first transition at that point whose mean Kane energy is 1 eV or more lies 2.02 eV higher.", "Direct absorption that is under 1 per μm, but can still matter in a thick piece, begins at the least direct gap of 3.85 eV.", "Some polarisation reaches 1 per μm at 4.18 eV, and at 4.46 eV all of them do, a spread of 0.28 eV. By axis, it is first reached at 4.18 eV across c and 4.45 eV along c. In between, the strongest absorption falls back to 0.01 per μm, at 4.36 eV.", "Up to 11 eV, the mean ε₂, smoothed by 0.1 eV, has peaks of 5.4 at 5.9 eV, 6.0 at 7.3 eV and 3.8 at 9.4 eV.", "The remaining notes are on the crystal's structure and ground state.", "The magnetic order is undecided, since the lowest states are too close to rank with confidence. The spins lie 8.3 Å or more apart and hardly couple, so they would be paramagnetic at all but the lowest temperatures."]}, "run_times": {"this_property": ["HSE06 single point with band energies (10 atoms, 16 k-points, bands at 3 k-points, spin-polarised): 4.4 min on 16 vCPUs (AMD EPYC).", "r²SCAN+U single point with independent-particle optics, 2 runs (10 atoms, 128 k-points, spin-polarised): 73 s (1 k-point for the optics, 35 empty bands) and 6.8 min (81 empty bands, k·p interpolation between the k-points) on 16 vCPUs (Intel Xeon).", "Together these used 3.3 vCPU-hours."]}}